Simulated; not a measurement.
{"formula": "Nb3Zn3N", "space_group": "Fd-3m", "property": "pair of antisites", "of": {"defect": "Nb and Zn on each other's sites", "charge": 0}, "method": {"name": "r²SCAN supercell, relaxed in a fixed cell", "program": "dft", "known_error": "It wasn't checked against measurement; in our tests larger cells changed it by up to 0.52 eV, and may change it by more where the two atoms aren't neighbours or leave their sites."}, "notes": ["Two nearby atoms of unlike elements, from among Nb and Zn, were exchanged in a supercell of 56 atoms that repeats every 8.2 Å, and all atoms were relaxed in the fixed cell.", "An element's sites are numbered in the order in which the structure lists them."], "structure": {"origin_choice": 2, "cell": {"a": 11.621}, "sites": [["Nb", "48f", 0.4431, 0.125, 0.125], ["Zn", "16c", 0, 0, 0], ["Zn", "32e", 0.2067, 0.2067, 0.2067], ["N", "16d", 0.5, 0.5, 0.5]], "relaxed_in": "r²SCAN", "starting_structure": "a calculated one from the Materials Project"}, "values": {"energy_to_exchange_two_nearby_atoms_eV": 3.02}, "ground_state": {"method": "r²SCAN", "program": "dft", "energy_above_hull_meV_per_atom": 0, "magnetic_order": "none"}, "notes_on_the_results": {"notes": ["The cheapest pair is Nb–Zn1 (3.04 Å), whose exchange takes 3.02 eV.", "The mean distance to the atoms that were nearest to each site goes from 2.16 to 2.34 Å with Zn on Nb's site (2 N) and from 2.51 to 2.61 Å with Nb on Zn1's site (6 Zn).", "A learned potential (PET-OMat) gave DFT its first guesses, and found no other low minimum by pushing the atoms around this pair, leaving aside any in which it goes back. Also relaxed: Nb–Zn2 (3.06 Å), 0.62 eV higher; Nb–Zn2 (2.77 Å), 0.80 eV higher. That comparison is only on the relaxation's coarser k-points."]}, "run_times": {"this_property": ["The learned potential PET-OMat, relaxations of a supercell with an antisite pair (56 atoms, 3 defect positions): 24 s on 16 vCPUs (Intel Xeon).", "r²SCAN relaxation in a fixed cell, 4 runs (56 atoms, 25 k-points): from 37 s (4 steps) to 69 s (7 steps) on 16 vCPUs (AMD EPYC), summing to 3.5 min.", "r²SCAN single point, 8 runs: from 53 s (56 atoms, 25 k-points, spin-polarised) to 2.4 min (56 atoms, 196 k-points) on 16 vCPUs, summing to 13 min.", "r²SCAN single point (28 atoms, 50 k-points): 18 s on 4 vCPUs (AMD EPYC).", "Together these used 4.5 vCPU-hours.", "Its runs, timed or not, include those on the perfect crystal."]}}